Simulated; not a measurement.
{"title": "HCl breaking the Si–N back bond of (*N)₃SiF, on amorphous Si₃N₄ with 4.3 F and 4.3 NH per nm², at site 1", "sort": "cleavage of a back bond", "process": "chemical etching, by neutral molecules or atoms in a vacuum, with no ions, light or solvent", "equation": "(*N)₃SiF + HCl(g) → (*N)₂SiClF + *NH", "notation": "A star marks an atom that is bound to the rest of the solid, a dot a dangling bond, and (g) one molecule or atom in the gas.", "surface": "amorphous Si₃N₄ with 4.3 F and 4.3 NH per nm². The values are those of this slab's site 1 alone, and a glass's other sites can differ widely, even with the same formula.", "molecules": ["HCl, hydrogen chloride"], "series": [{"series": "A molecule breaks one of a surface atom's bonds (the proton's relay: none; the surface: amorphous Si₃N₄ with 4.3 F and 4.3 NH per nm²; the site: 1; the bond: to *N (a back bond); the atom's end groups: F; the atom's bonds to the solid: 3)", "what_changes": "the etchant", "here": "HCl"}, {"series": "A molecule breaks one of a surface atom's bonds (the etchant: HCl; the proton's relay: none; the atom's end groups: F; the atom's bonds to the solid: 3; the kind of bond: one to the solid)", "what_changes": "the surface and its site, and where an atom has unlike bonds the one that breaks", "here": "amorphous Si₃N₄ with 4.3 F and 4.3 NH per nm²; site 1; (*N)₃SiF; bond to *N (a back bond)"}, {"series": "A molecule breaks one of a surface atom's bonds (the etchant: HCl; the proton's relay: none; the surface: amorphous Si₃N₄ with 4.3 F and 4.3 NH per nm²; the site: 1; the atom's end groups at first: F; the kind of bond: one to the solid; the earlier steps' gas: HF)", "what_changes": "the number of earlier steps on that atom", "here": "0, (*N)₃SiF, bond to *N (a back bond)"}], "method": {"slab": "The slab was cut from a glass that learned NEP potentials quenched from the melt, and that r²SCAN+rVV10 relaxed to zero stress. Its lower part is held, and the cut bonds there are capped with H. The learned PET-MAD-S 1.6 annealed both the glass and the slab's top, and r²SCAN+rVV10 then chose among several forms. For this record DFT relaxed all but the 39 held atoms of the slab's 95 (Si₃₁N₄₁H₁₈F₅), in a periodic cell of 10.73 by 10.87 Å at 87° (1.16 nm²) that is 22.5 Å high. The cell's sides and the held atoms' places were set beforehand, with our DFT code, another plane-wave PAW code.", "dft": "Plane-wave PAW DFT in VASP 6.6.1, with a cutoff of 500 eV, the Γ point alone, Gaussian smearing of 0.01 eV and a dipole correction. Each gas is one molecule in a box, at the same cutoff. The PAW datasets are VASP's Cl_h, F_GW_new, H_GW, N_GW_new and Si, whose projectors are applied in real space on slabs. Structures were converged on r²SCAN+rVV10's own forces, to 0.03 eV/Å unless a doubt says otherwise, by our optimiser, in which a learned potential only chooses the next point. Each energy is then a single point from a fresh start, with its total moment held at a whole number. Where a closed shell on a slab had orbitals that polarise easily, or a narrow gap, a start with opposed moments was tried too, and a triplet if that won, if the gap was narrow or, in r²SCAN+rVV10, if one atom had filled and empty levels close together. A molecule with a small gap was tried at other total moments. Other methods began from r²SCAN+rVV10's moments, and on a slab kept an open shell's total. The lowest state is given, and that search can miss a lower one. The values in HSE06-D3(BJ), rev-vdW-DF2 and RPBE are such single points on r²SCAN+rVV10's structures, and not those methods' own minima or saddles. RPBE has no dispersion term, so can put a state that dispersion binds, as it does a large adsorbed molecule, far too high. Short launches in RPBE start each run, seed its spins, and print the charges of r²SCAN+rVV10's orbitals, which they then hold still. Their energies and forces, of which VASP can warn, aren't used. HSE06's exact exchange is on VASP's coarser grid (PRECFOCK = Fast), which by an estimate puts about 1% of such cases off by 0.02 to 0.05 eV, or over 10% of a small value.", "search": "Paths were searched with the potential PET-MAD (PET-MAD-S 1.6, learned from r²SCAN without spin), with D3(BJ) added. From 3 choices of reacting atoms it relaxed 99 poses with the bonds half made, tried to climb from 5 of them to saddles, and drove the bonds from 10 other starts, and found 12 paths, repeats included. 5 of the lowest paths were then tried in DFT. The record gives one that runs downhill from the gas if there is one, and otherwise the lowest, preferring those without side reactions. Each saddle has a negative curvature in DFT, and was followed down on both sides. A lower path, or another reaction altogether, may exist. Any barrier between the gas and the path's start wasn't searched for in DFT. Beside those counts, a second search from 25 new starts, with another learned potential, offered DFT two further paths. The lowest product was also sought by a second search, from new starts. Adsorbed forms were then sought again, by 114 relaxations on PET-MAD, this time also keeping those in which a proton passes to a base. DFT relaxed none of the new forms.", "zero_point_terms": "They are harmonic, from the vibrations of 9 atoms at and around the reacting bonds, with all the others held. DFT's are from central differences of 0.03 Å, which soften the turning of an X–H, so that a free H₂'s or HF's reads up to about 200i cm⁻¹. "}, "known_errors": ["Where 17 saddles from the same search were set against experiments, mostly for small molecules on silicon and metals, r²SCAN+rVV10's energy from the gas was off by 0.38 eV on average (70% of their mean size), and too low in 16. Against seven measured activation energies of eliminations from silanes, halodisilanes and germanes in the gas, r²SCAN+rVV10 with zero-point terms was off by 0.18 eV on average (8%), and missed our mark on the changes between like reactions (0.28 eV off, or about 100% of their mean size). On those molecules ωB97M-V (7%) and CCSD(T) (5%) met our marks. The highest step of one atom's removal didn't predict the measured activation energies of eight whole etches of Si and SiO₂, and missed our mark. Three of those, all by halogens or their atoms, had a stage for which no path to a stable product was found, and the other five were off by 0.8 eV on average (about 80%). These checks, and any counts of repeated searches, are from calculations in our DFT code, another code. The quickest 26 of 28 steps that were searched afresh in both codes had the same sort of outcome, though in one a search found only a part of the path. Their r²SCAN+rVV10 barriers and other energies differed by a mean 0.018 eV (under 2%), and by at most 0.05 eV but for two reaction energies (0.13 and 0.28 eV), whose searches probably found different products. The other 2 weren't compared.", "In a random 44 steps with a whole barrier, a harder search from another seed moved that by a mean 0.04 eV (3%), and lowered no highest saddle by over 0.05 eV, but in two it found only a barrier 0.3 or 0.5 eV (5 or 48%) higher. Of eight with a partial or stray path, it lowered one by 1.05 eV (75% of those barriers' mean). Of 11 with no barrier, it gave a saddle in one. ", "Energies are electronic ones, extrapolated to no smearing, with no zero-point, thermal or entropy terms and no spin–orbit coupling. They hold for this slab and coverage, and the slab's size wasn't varied for this case.", "A lower adsorbed form may still lie nearby. "], "doubts": ["This is one patch of 1.2 nm² of one glass, whose sites differ from each other and from other patches'. Its top has tetrahedra that share an edge, which may be unusually reactive.", "Some of these results are doubtful; see the notes after them."], "reacting_bonds": {"mechanism_searched": "The reacting Si atom gains Cl, and the N atom from which it parts gains H.", "site_and_mechanism": "directly", "bonds_to_form": ["Si71–Cl96", "N70–H97"], "bonds_to_break": ["Cl96–H97", "Si71–N70"]}, "outcome": "One saddle was found on the path.", "values": [{"quantity": "barrier, for a later part of the step", "definition": "The energy of the saddle less that of the adsorbed complex. The path itself starts 0.12 eV above the latter, and no barrier between those two was calculated.", "eV": {"r²SCAN+rVV10": 0.97, "HSE06-D3(BJ)": 0.99, "rev-vdW-DF2": 0.97, "RPBE": 1.17}, "agreement": "The slab's 3 methods with dispersion span 0.02 eV, or 2% of r²SCAN+rVV10's value.", "zero_point_term_to_add_eV": {"r²SCAN+rVV10": 0.08}}, {"quantity": "saddle's energy from the gas, for a later part of the step", "definition": "The energy of the saddle less that of the reactants apart. It's negative where the saddle lies below the gas's level.", "eV": {"r²SCAN+rVV10": 0.57, "HSE06-D3(BJ)": 0.57, "rev-vdW-DF2": 0.58, "RPBE": 1.11}, "agreement": "The slab's 3 methods with dispersion agree on the sign, and span 0.01 eV, or 2% of r²SCAN+rVV10's value. RPBE, without dispersion, has the same sign as r²SCAN+rVV10.", "zero_point_term_to_add_eV": {"r²SCAN+rVV10": 0.12}}, {"quantity": "reverse barrier, for a part of the step", "definition": "The energy of the saddle less that of the path's end.", "eV": {"r²SCAN+rVV10": 0.54, "HSE06-D3(BJ)": 0.49, "rev-vdW-DF2": 0.39, "RPBE": 0.31}, "agreement": "The slab's 3 methods with dispersion span 0.15 eV, or 28% of r²SCAN+rVV10's value.", "zero_point_term_to_add_eV": {"r²SCAN+rVV10": -0.03}}, {"quantity": "adsorption energy"}, {"quantity": "reaction energy", "definition": "The energy of the path's end less that of the reactants apart. It's negative where the step releases energy. The product is the minimum in which this path ends, and may not be the lowest.", "eV": {"r²SCAN+rVV10": 0.03, "HSE06-D3(BJ)": 0.08, "rev-vdW-DF2": 0.19, "RPBE": 0.8}, "agreement": "The slab's 3 methods with dispersion agree on the sign, and span 0.16 eV.", "zero_point_term_to_add_eV": {"r²SCAN+rVV10": 0.15}}, {"quantity": "reaction energy to the lowest product found", "definition": "The same equation's energy, to the lowest product of a separate search over sites and conformers, which a learned potential proposed and DFT relaxed. No path to that product was calculated. This case's series take this value. Its route or site: directly. In it N58 is bonded to H97, Si61 and Si41; Si71 is bonded to F95, N70, N66 and Cl96; Cl96 is bonded to Si71; H97 is bonded to N58.", "eV": {"r²SCAN+rVV10": -1.46, "HSE06-D3(BJ)": -1.43, "rev-vdW-DF2": -1.29, "RPBE": -0.91}, "agreement": "The slab's 3 methods with dispersion agree on the sign, and span 0.17 eV, or 12% of r²SCAN+rVV10's value. RPBE, without dispersion, has the same sign as r²SCAN+rVV10."}], "notes": ["No rate is given, since the barrier or the vibrations that were calculated don't support one."], "states": {"about": "All of these are r²SCAN+rVV10's, unless a key names another method. An atom's number is its place in the cell, and a bonded neighbour is any atom within about 1.3 times the sum of the covalent radii, which at a saddle can be a mere contact. Energies count from the surface before the step, with any arriving gas far away. An imaginary wavenumber is from DFT's curvature along a direction that the optimiser's model gave, so its size is roughly a lower limit. Stiff vibrations are the harmonic ones above 1300 cm⁻¹, of the atoms around the reacting bonds alone. A slab's gap and edges are those of the whole thin slab at its k-points, surface states and underside included, so they aren't the material's own. Where a molecule has no bound empty level, its LUMO is a state of its box. The dipole is the whole cell's, and is positive where its positive end is on top. Bader's charges are from VASP's smooth valence density, in basins that critic2 found, and in tests lay up to 0.23 e from those of our DFT code (about 6% of Si's, and 10% of H's). ", "in_order": [{"state": "the surface before the step", "is": "a minimum", "lengths_Å": {"Si71–N70": 1.77}, "bonded_neighbours_Å": {"N70": "Si69 1.74, Si71 1.77, Si60 1.79", "Si71": "F95 1.58, N66 1.73, N70 1.77, N58 1.80"}, "bader_charges_e": {"N70": -2.29, "Si71": 3.12}, "gap_eV": {"r²SCAN+rVV10": 4.04, "HSE06-D3(BJ)": 4.96}, "band_edges_from_the_vacuum_eV": {"r²SCAN+rVV10": {"highest_filled": -6.24, "lowest_empty": -2.2}, "HSE06-D3(BJ)": {"highest_filled": -6.93, "lowest_empty": -1.96}}, "dipole_e_Å": -0.63}, {"state": "the arriving gas", "is": "a molecule of HCl", "lengths_Å": {"Cl96–H97": 1.28}, "stiff_vibrations_per_cm": [2979], "bonded_neighbours_Å": {"Cl96": "H97 1.28", "H97": "Cl96 1.28"}, "bader_charges_e": {"Cl96": -0.3, "H97": 0.3}, "homo_lumo_gap_eV": {"r²SCAN+rVV10": 7.79, "HSE06-D3(BJ)": 8.3}}, {"state": "the adsorbed complex", "is": "a minimum off the path, the lowest that was found with the gas whole, which may lie at another site", "energy_eV": -0.4, "lengths_Å": {"Cl96–H97": 1.32, "H97–N70": 1.86, "H97–Si60": 2.71}, "stiff_vibrations_per_cm": [2339], "bonded_neighbours_Å": {"Si60": "N56 1.71, N67 1.72, N39 1.74, N70 1.81", "N70": "Si69 1.75, Si71 1.79, Si60 1.81", "Cl96": "H97 1.32", "H97": "Cl96 1.32"}, "bader_charges_e": {"Si60": 3.08, "N70": -2.26, "Cl96": -0.42, "H97": 0.37, "sum over the atoms from the gas": -0.05}, "gap_eV": {"r²SCAN+rVV10": 4.09, "HSE06-D3(BJ)": 5.01}, "dipole_e_Å": -0.88}, {"state": "the path's start", "is": "a minimum", "energy_eV": -0.28, "lengths_Å": {"Si71–Cl96": 4.21, "N70–H97": 1.07, "Cl96–H97": 2.05, "Si71–N70": 1.86}}, {"state": "the saddle", "is": "a saddle", "energy_eV": 0.57, "lengths_Å": {"Si71–Cl96": 2.59, "N70–H97": 1.05, "Cl96–H97": 2.08, "Si71–N70": 1.91}, "angles_deg": {"H97–Cl96–Si71": 57, "N70–Si71–Cl96": 74, "Cl96–H97–N70": 121, "Si71–N70–H97": 95}, "stiff_vibrations_per_cm": [3008], "bonded_neighbours_Å": {"N70": "H97 1.05, Si69 1.78, Si60 1.88, Si71 1.91", "Si71": "F95 1.58, N66 1.73, N58 1.90, N70 1.91, Cl96 2.59", "Cl96": "Si71 2.59", "H97": "N70 1.05"}, "bader_charges_e": {"N70": -2.1, "Si71": 3.06, "Cl96": -0.75, "H97": 0.53, "sum over the atoms from the gas": -0.22}, "gap_eV": {"r²SCAN+rVV10": 3.78, "HSE06-D3(BJ)": 4.64}, "dipole_e_Å": -1.12}, {"state": "the path's end", "is": "a minimum", "energy_eV": 0.03, "lengths_Å": {"Si71–Cl96": 2.05, "N70–H97": 1.0, "Cl96–H97": 4.14, "Si71–N70": 3.27}, "stiff_vibrations_per_cm": [3649], "bonded_neighbours_Å": {"N70": "H97 1.00, Si69 1.70, Si60 1.71", "Si71": "F95 1.58, N58 1.74, N66 1.75, Cl96 2.05", "Cl96": "Si71 2.05", "H97": "N70 1.00"}, "bader_charges_e": {"N70": -2.02, "Si71": 3.08, "Cl96": -0.73, "H97": 0.5, "sum over the atoms from the gas": -0.23}, "gap_eV": {"r²SCAN+rVV10": 4.01, "HSE06-D3(BJ)": 4.93}, "dipole_e_Å": -0.55}]}, "structures": {"about": "Positions in Å of the reacting groups and the atoms that hold them, with the vacuum along +z. The minima and saddles are r²SCAN+rVV10's. The slab is periodic in its plane, so two bonded atoms may be printed a cell apart.", "the path's start": "N58 0.32 12.22 12.24; Si60 4.49 10.70 12.27; N66 2.79 13.55 12.54; Si69 2.13 9.31 12.83; N70 2.93 10.84 13.34; Si71 1.81 12.31 13.17; F95 1.42 12.59 14.67; Cl96 5.25 10.85 15.11; H97 3.36 10.85 14.32", "the saddle": "N58 0.36 12.23 12.26; Si60 4.43 10.69 12.20; N66 2.74 13.57 12.49; Si69 2.12 9.27 12.83; N70 2.95 10.76 13.35; Si71 1.89 12.36 13.38; F95 0.99 12.53 14.68; Cl96 3.72 12.69 15.18; H97 3.28 10.84 14.34", "the path's end": "N58 0.05 12.42 12.28; Si60 4.53 10.58 12.22; N66 2.62 13.56 12.62; Si69 2.22 9.27 12.98; N70 3.46 10.29 13.53; Si71 1.30 12.75 13.44; F95 1.46 11.44 14.32; Cl96 0.80 13.93 15.03; H97 3.41 10.78 14.41"}, "notes_on_the_results": {"doubts": ["At the path's start Cl96–H97 parted already. No saddle was located for that, and one may lie higher."]}, "run_times": ["search for the lowest product with the learned potential PET-MAD and D3(BJ) (97 atoms): 577 s on 16 vCPUs (AMD EPYC).", "search for the step's paths with the learned potential PET-MAD and D3(BJ) (97 atoms): 2,235 s on 16 vCPUs (AMD EPYC).", "starts for a second search with the learned potential PET-MAD and D3(BJ) (97 atoms): 330 s on 8 vCPUs (AMD EPYC).", "searches for saddles and their ends with a learned potential, and not DFT (97 atoms): 38 s on one shared H100.", "single points on a second search's paths with the learned potential PET-MAD and D3(BJ) (97 atoms): 133 s on 4 vCPUs (AMD EPYC).", "r²SCAN+rVV10 relaxation in VASP, with the learned potential PET-MAD choosing the steps (95 atoms): 328 s on 16 vCPUs (AMD EPYC).", "r²SCAN+rVV10 single point in VASP, after a rough start in RPBE, 10 runs (95 to 97 atoms): 147 to 542 s each on 32 vCPUs (AMD EPYC, Intel Xeon).", "r²SCAN+rVV10 relaxation of a molecule in VASP, with the learned potential PET-MAD choosing the steps (2 atoms): 57 s on 8 vCPUs (AMD EPYC).", "r²SCAN+rVV10 single point of a molecule in VASP, after a rough start in RPBE (2 atoms): 91 s on 8 vCPUs (AMD EPYC).", "r²SCAN+rVV10 search for saddles and their ends in VASP, with the learned potential PET-MAD choosing the steps (97 atoms): 5,301 s on 32 vCPUs (Intel Xeon).", "r²SCAN+rVV10 relaxation in VASP, with the learned potential PET-MAD choosing the steps, 6 runs (97 atoms): 165 to 531 s each on 32 vCPUs (AMD EPYC, Intel Xeon).", "first guesses at the step's saddles with the learned potential PET-MAD and D3(BJ) (97 atoms): 264 s on 16 vCPUs (AMD EPYC).", "relaxations with a learned potential, and not DFT (97 atoms): 46 s on one shared H100.", "checks of the proposed structures with the learned potential PET-MAD and D3(BJ) (97 atoms): 30 s on 8 vCPUs (AMD EPYC).", "rev-vdW-DF2 single point in VASP, after a rough start in RPBE, 5 runs (95 to 97 atoms): 111 to 136 s each on 16 vCPUs (AMD EPYC, Intel Xeon).", "RPBE single point in VASP, after a rough start in RPBE, 5 runs (95 to 97 atoms): 85 to 152 s each on 16 vCPUs (AMD EPYC, Intel Xeon).", "HSE06-D3(BJ) single point in VASP, after a rough start in RPBE, 5 runs (95 to 97 atoms): 161 to 251 s each on 32 vCPUs (AMD EPYC, Intel Xeon).", "rev-vdW-DF2 single point of a molecule in VASP, after a rough start in RPBE (2 atoms): 48 s on 8 vCPUs (AMD EPYC).", "RPBE single point of a molecule in VASP, after a rough start in RPBE (2 atoms): 26 s on 8 vCPUs (AMD EPYC).", "HSE06-D3(BJ) single point of a molecule in VASP, after a rough start in RPBE (2 atoms): 37 s on 8 vCPUs (AMD EPYC).", "r²SCAN+rVV10 force constants by finite differences in VASP, 4 runs (95 to 97 atoms): 1,854 to 2,895 s each on 32 vCPUs (AMD EPYC, Intel Xeon).", "r²SCAN+rVV10 force constants by finite differences in VASP (2 atoms): 359 s on 8 vCPUs (AMD EPYC).", "search for adsorbed complexes with the learned potential PET-MAD and D3(BJ) (97 atoms): 542 s on 16 vCPUs (AMD EPYC)."]}